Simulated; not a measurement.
{"formula": "Ba2YMn2F11", "space_group": "P3_2", "property": "refractive index and optical absorption", "method": {"name": "r²SCAN+U by independent particles, moved to HSE06's gap, without excitons, local fields, phonons or spin–orbit coupling", "program": "dft", "known_error": "We have no test on magnets, and in our tests on 54 other crystals with direct gaps over 1.2 eV, it missed the refractive index measured below the gap by 3% on average."}, "notes": ["In a magnet one shift for all transitions is crude, and those within an ion's own shell, which colour many such crystals, are missing.", "The onsets share the error of HSE06's gap. We have no test on such salts of divalent manganese, and in our tests on ten ionic halides without moments, to which it gave 4 to 6 eV, HSE06 was 1.1 to 2.6 eV narrower than the measured band gap.", "The remaining notes are on the crystal's structure and ground state.", "In our tests on five chlorides and bromides, the gap in r²SCAN with a U was up to 1.5 eV too narrow. We have tested no fluoride, whose gap may be several eV too narrow.", "r²SCAN+U can choose the wrong magnetic order, or give one to a crystal that really has none."], "caution": "The crystal's structure or ground state is in some doubt; see the notes after the results.", "values": {"refractive_index_at_long_wavelengths": 1.53, "electronic_permittivity": 2.35, "refractive_index_at_589_nm": 1.54, "birefringence_at_long_wavelengths": 0.0, "birefringence_at_589_nm": 0.0, "abbe_number": 80, "onset_of_direct_absorption_at_1_per_μm_eV": 5.93, "onset_above_band_gap_eV": 0.66, "onset_of_direct_absorption_at_10_per_μm_eV": 8.86, "direct_absorption_at_589_nm_per_μm": 0, "efficiency_of_an_ideal_solar_cell_0.5_μm_thick_by_direct_absorption_percent": 0.0}, "structure": {"cell": {"a": 7.866, "c": 13.421}, "sites": [["Ba", "3a", 0.0183, 0.1498, 0], ["Ba", "3a", 0.211, 0.4985, 0.5311], ["Y", "3a", 0.566, 0.2212, 0.0924], ["Mn", "3a", 0.0648, 0.7307, 0.098], ["Mn", "3a", 0.3999, 0.0478, 0.5876], ["F", "3a", -0.0069, 0.6486, 0.7296], ["F", "3a", 0.0946, 0.6516, 0.2434], ["F", "3a", 0.1754, 0.3144, 0.1978], ["F", "3a", 0.1179, 0.0547, 0.8163], ["F", "3a", 0.2706, 0.6693, 0.0469], ["F", "3a", 0.2868, 0.0426, 0.0143], ["F", "3a", 0.2791, 0.2199, 0.6231], ["F", "3a", 0.3762, -0.0062, 0.1953], ["F", "3a", 0.5004, 0.1079, 0.4324], ["F", "3a", 0.4941, 0.0761, 0.7389], ["F", "3a", 0.6457, 0.3054, 0.9208]], "relaxed_in": "r²SCAN+U (U = 1.7 eV on Mn)", "starting_structure": "a calculated one from the Materials Project"}, "ground_state": {"method": "r²SCAN+U", "program": "dft", "energy_above_hull_meV_per_atom": 62, "magnetic_order": "ferrimagnetic"}, "notes_on_the_results": {"notes": ["Every transition is moved up by 1.09 eV, which makes the least direct gap 5.29 eV, as in HSE06. That is also its band gap, to within 0.02 eV.", "The transition across r²SCAN+U's least direct gap, at Γ, is forbidden or nearly so: its Kane energy 2|p|²/m is under 0.01 eV. The first transition at that point whose mean Kane energy is 1 eV or more lies 3.00 eV higher.", "Direct absorption that is under 1 per μm, but can still matter in a thick piece, begins at the least direct gap of 5.29 eV.", "The polarisations' onsets lie close together: their spread, from where one reaches 1 per μm to where all do, is 0.06 eV.", "The remaining notes are on the crystal's structure and ground state.", "The crystal's relaxation moved far from the starting structure.", "Its opposed Mn moments are equal, as in an antiferromagnet, and it counts as ferrimagnetic only because no symmetry relates their sites."]}, "run_times": {"this_property": ["HSE06 single point with band energies (48 atoms, 9 k-points, bands at 4 k-points, spin-polarised): 3.8 min on 32 vCPUs (Intel Xeon).", "r²SCAN+U single point with independent-particle optics (48 atoms, 72 k-points, 432 bands, k·p interpolation between the k-points, spin-polarised): 5.9 min on 16 vCPUs (Intel Xeon).", "r²SCAN+U single point with independent-particle optics (48 atoms, 72 k-points, 1 k-point for the optics, 160 empty bands, spin-polarised): 3.6 min on 16 vCPUs (AMD EPYC).", "Together these used 4.6 vCPU-hours."]}}